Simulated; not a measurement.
{"formula": "WTe2", "space_group": "Pnma", "property": "the optical frequencies, with the atoms that move in each", "method": {"name": "lattice dynamics at Γ, starting from the crystal as relaxed in OFR2", "program": "VASP 6.6.1", "run_in": "OFR2", "as_run": ["VASP calculated the vibrations at Γ from displacements in OFR2, for the relaxed crystal."], "in_general": "The harmonic frequencies at the zone centre of the primitive cell are calculated in the ground state's own method and magnetic order, for a metal or an insulator. They leave out the longitudinal shift, anharmonicity and the rest of the zone, so they can't show that a crystal is stable. Against 15 or more crystals' measurements, r²SCAN's and HSE06's highest frequency was typically 2 or 3% off, more if soft. Our DFT code gives the force constants, or VASP the forces on displaced atoms, from which our own scripts take them. The scripts impose the crystal's symmetry and the acoustic sum rule, and find the modes."}, "notes": ["VASP calculated the vibrations at Γ from displacements in OFR2, for the relaxed crystal."], "caution": "Some of these results are doubtful; see the notes after them.", "values": {"lowest_optical_vibration_at_Γ_in_cm⁻¹": 2, "highest_vibration_at_Γ_without_the_longitudinal_shift_in_cm⁻¹": 238}, "structure": {"cell": {"a": 6.255, "b": 3.486, "c": 14.549}, "sites": [["W", "4c", 0.1777, 0.25, 0.0073], ["Te", "4c", 0.0736, 0.25, 0.4], ["Te", "4c", 0.4202, 0.25, 0.6428]], "relaxed_in": "OFR2", "starting_structure": "a calculated one from the Materials Project"}, "notes_on_the_results": {"notes": ["Optical vibrations at Γ in cm⁻¹, each with the element that has the largest share of its kinetic energy: 2 (58% Te), 18 (58% Te), 21 (56% Te), 79 (83% Te), 85 (84% Te), 88 (62% Te), 88 (62% Te), 110 (100% Te), 110 (99% Te), 114 (93% Te), 115 (92% Te), 116 (83% Te), 118 (82% Te), 126 (94% Te), 130 (94% Te), 131 (81% Te), 132 (91% Te), 133 (80% Te), 133 (90% Te), 154 (50% W), 154 (50% W), 158 (87% Te), 160 (86% Te), 160 (61% W), 161 (62% W), 172 (60% Te), 173 (62% Te), 210 (82% W), 211 (81% W), 213 (62% W), 214 (61% W), 237 (50% W), 238 (51% W).", "The lowest frequency is too near zero to tell whether the crystal would distort, since for such a vibration a real one under 20 cm⁻¹ can't be told from an imaginary one.", "Each element's frequency in cm⁻¹, if one of its atoms moved in every primitive cell, all in step, with the other atoms held, as a root mean square over sites and directions: W 158 and Te 131. That leaves out the forces between an atom and its own copies, the nearest 3.5 Å away, so an atom that moved alone could be far faster. The root mean square of all the frequencies at Γ, with the three acoustic ones as zero, is 141 cm⁻¹."], "on_the_method": {"caveats": ["The lowest frequency is too near zero to tell whether the crystal would distort, since for such a vibration a real one under 20 cm⁻¹ can't be told from an imaginary one."]}}, "run_times": {"this_calculation": ["VASP, OFR2 forces in one displaced cell for Γ phonons, 24 runs (12 atoms, 294 k-points): 5.9 to 22 min each on 16 vCPUs, summing to 4.4 h."]}}